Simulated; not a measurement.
{"formula": "Ba2YbCmO6", "space_group": "Fm-3m", "property": "magnetic ground state among collinear orders", "method": {"name": "r²SCAN", "program": "dft", "known_error": "On compounds of Ce, Yb and the actinides in our tests, it told rightly whether a magnet has a net moment or is an antiferromagnet in 29 of 41, and gave moments to 30 of 43 that have no magnetic order."}, "notes": ["The moments are spins alone, and a site's is that within a sphere whose radius is about 0.4 of its atom's shortest bond.", "The values with spin–orbit coupling rest on a further run, with no atom moved and the spins started along c. All the others leave it out.", "Nearly all the compounds of Cm from which the hull is built are copies of like elements' compounds, so a missing competing phase is likelier than usual.", "r²SCAN binds trivalent Yb too weakly, by about 0.6 eV for each Yb atom beyond its usual error, and divalent YbCl₂ by 0.4, in our tests against measurement. It also puts Yb's filled 4f levels too high, which narrows the gap of a compound of divalent Yb or closes it.", "Beside the open 4f shell of trivalent Ce, Eu or Yb, the gap in r²SCAN usually opens at the 4f levels, and was 4 to 8 times too narrow in our tests on five oxides.", "With spin–orbit coupling a gap in r²SCAN is usually too narrow, so it needn't be nearer the real one than the gap without."], "caution": "Some of these results are doubtful; see the notes after them.", "structure": {"cell": {"a": 8.629}, "sites": [["Ba", "8c", 0.25, 0.25, 0.25], ["Yb", "4a", 0, 0, 0], ["Cm", "4b", 0.5, 0.5, 0.5], ["O", "24e", 0.2509, 0, 0]], "relaxed_in": "r²SCAN", "starting_structure": "a guess, made by putting other elements into another crystal's structure, with its cell estimated from like compounds, by learned potentials and a fit to DFT's volumes"}, "values": {"magnetic_order": "ferrimagnetic", "kind_of_order_is_decided_in_this_method": true, "net_moment_μB_per_formula_unit": 4.0, "magnetisation_T": 0.29, "site_moments_μB": {"Yb": -0.98, "Cm": 5.1, "O": -0.13}, "with_spin_orbit": {"sizes_of_spin_moments_μB": {"Yb": 0.89, "Cm": 4.86}, "net_spin_moment_μB_per_formula_unit": 3.98}, "without_it_on_the_same_k_points": {"sizes_of_spin_moments_μB": {"Yb": 0.98, "Cm": 5.1}, "net_spin_moment_μB_per_formula_unit": 4.0}}, "ground_state": {"method": "r²SCAN", "program": "dft", "energy_above_hull_meV_per_atom": 2}, "notes_on_the_results": {"notes": ["By their coarse meshes of k-points, the list's energies can be several meV off.", "Spins are opposed in all of the Cm–Yb pairs at 4.31 Å and in none of the Cm–Cm pairs at 6.10 Å.", "This is the lowest state found from five collinear starts. The list's distances and energies, per Yb or Cm atom, are from rougher runs with fewer k-points, on the structure to which parallel spins first relaxed. With the two compared states relaxed and with the full k-points, the lowest of them no longer lies lower. Some spins of a parallel start turned over by themselves, so there is no relaxed parallel state to compare with.", "The state that parallel spins led to gains 68 meV per Yb or Cm atom by a distortion that changes the crystal's symmetry, to which an opposed order led. Much of that gain may come from another filling of the f orbitals, and not from the atoms' moves.", "A distortion to a lower symmetry strains the crystal by up to 0.8% and shifts atoms by up to 0.05 Å, which is averaged out in the structure that is given. Before that averaging, Cm has 6 O (2 at 2.08 and 4 at 2.18 Å); Yb has 6 O (4 at 2.15 and 2 at 2.20 Å)."]}}